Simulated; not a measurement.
{"formula": "Au4GeBi", "space_group": "F-43m", "property": "optical response and colour of a metal", "method": {"name": "r²SCAN", "program": "dft", "known_error": "In our tests on 21 metals, its reflectance near 633 nm missed the measured one by 4 percentage points in the median, but by 19 to 28 in copper, TiN and AuAl₂, and in an earlier test by 38 in VN."}, "notes": ["The spectrum is that of independent particles, without local fields or spin–orbit coupling. The free electrons' damping isn't calculated, but taken as 0.1 eV. The transitions between bands are smeared by 0.1 eV, and their lifetimes, which would smooth peaks and dips, are left out.", "A reflectance is a flat surface's at normal incidence, and the colour is that of its mirror reflection in daylight. They and ε are means over polarisations. The film is free-standing and has that mean ε, and the sunlight is AM1.5G. The sphere is far smaller than the wavelength, and a value for a range is a mean over photon energy. The dip is the lowest clear local minimum from 390 to 750 nm, and its place is only rough.", "r²SCAN puts the filled d bands of Au too high, so any transitions from them begin too low, in a true metal by some tenths of an eV.", "The lowest plasmon is taken as the first energy at which ε₁ rises through zero with an ε₂ under 2, or under 5 if that zero is sharp. The strongest peak of energy loss can lie far higher. Over 8 eV ε₁ often grazes zero, so the plasmon can be many eV wide, and another zero could have counted. Its energy hasn't been tested against measurement."], "structure": {"cell": {"a": 7.905}, "sites": [["Au", "16e", 0.6252, 0.6252, 0.6252], ["Ge", "4a", 0, 0, 0], ["Bi", "4c", 0.25, 0.25, 0.25]], "relaxed_in": "r²SCAN", "starting_structure": "a calculated one from the Alexandria database"}, "values": {"unscreened_plasma_energy_of_free_electrons_eV": 4.37, "lowest_plasmon_eV": 11.87, "interband_onset_eV": null, "reflectance_percent": {"450 nm": 56, "550 nm": 53, "633 nm": 55, "650 nm": 56}, "permittivity_at_633_nm": {"ε1": -0.17, "ε2": 21}, "dip_in_reflectance": {"wavelength_nm": 570, "reflectance_percent": 53}, "interband_ε2": {"0.5 eV": 31, "0.75 eV": 44, "1 eV": 49, "1.25 eV": 40, "1.5 eV": 31, "2 eV": 21, "3 eV": 22, "5 eV": 6.7}, "plasmonic_quality_−ε1/ε2_at_633_nm": 0.01, "colour_CIELAB": {"L*": 78, "a*": 1, "b*": -2, "C*": 2}, "sunlight_absorbed_by_an_opaque_piece_percent": 40, "daylight_through_a_10_nm_film_percent": 20, "absorption_of_a_small_sphere_in_water_um2_per_um3": {"400 to 700 nm": 12, "700 to 1350 nm": 4.2}, "mean_interband_ε2_from_800_to_2500_nm": 40}, "ground_state": {"method": "r²SCAN", "program": "dft", "energy_above_hull_meV_per_atom": 171, "magnetic_order": "none"}, "notes_on_the_results": {"notes": ["The mean ε₁ first rises through zero at 0.61 eV, but with an ε₂ of 43 that is too damped to count as a plasmon. The lowest zero that is sharp, or has little loss, is the plasmon at 11.87 eV.", "Up to 8 eV, the mean ε₂ of the transitions between bands has a local peak of 51 at 0.9 eV. It is already over 1 at 0.3 eV, the lowest energy that is looked at, so no onset is given. A clear window, in which it stays under 1 just above the plasmon, is looked for only where the plasmon lies under 5 eV.", "The absorption of a small sphere of it in water has no strong, clear peak between 0.5 and 5 eV, but rises to 75 μm² per μm³ by 5 eV. The sphere's plasmon needs ε₁ near −3.5 and a small ε₂."]}, "run_times": {"this_property": ["r²SCAN single point with independent-particle optics (6 atoms, 8×8×8 k-mesh, 90 bands, k·p interpolation between the k-points): 87 s on 4 vCPUs (Intel Xeon)."]}}